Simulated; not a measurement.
{"formula": "Sc3GaO6", "space_group": "Cmc2_1", "property": "band gap under pressure", "method": {"name": "r²SCAN, from cells of slightly less and more volume with the shape and atoms relaxed, at 0 K", "program": "dft", "known_error": "In our tests of r²SCAN on nine mostly stiff crystals without moments, the gap's dE/d ln V was on average 1.0 eV from the measured one and its dE/dP 7 meV per GPa, though a soft crystal's error per GPa can be many times that."}, "notes": ["The remaining notes are on the crystal's structure and ground state.", "The gap in r²SCAN is typically 20 to 30% too narrow, by our tests."], "caution": "Some of these results are doubtful; see the notes after them.", "values": {"gap_slope_with_pressure_meV_per_GPa": 8.9, "gap_slope_with_log_volume_eV": -1.53, "least_direct_gap_slope_with_log_volume_eV": -0.6, "hydrostatic_bulk_modulus_GPa": 172}, "structure": {"cell": {"a": 8.285, "b": 10.42, "c": 5.117}, "sites": [["Sc", "4a", 0, 0.0995, 0], ["Sc", "8b", 0.1929, 0.3967, 0.0573], ["Ga", "4a", 0, 0.3038, 0.5798], ["O", "4a", 0, 0.2844, 0.227], ["O", "4a", 0, 0.4625, 0.7453], ["O", "8b", 0.1617, 0.0236, 0.2779], ["O", "8b", 0.1639, 0.2288, 0.7737]], "relaxed_in": "r²SCAN", "starting_structure": "a calculated one from the Alexandria database"}, "ground_state": {"method": "r²SCAN", "program": "dft", "energy_above_hull_meV_per_atom": 61, "band_gap_eV": 4.56, "magnetic_order": "none"}, "notes_on_the_results": {"notes": ["With 2% less and more volume (steps of 0.02 in ln V), and the shape and atoms relaxed, the pressure changes by +3.60 and −3.27 GPa, which is a bulk modulus of 172 GPa. Each 1% of volume changes a by 0.33%, b by 0.42% and c by 0.25%.", "The r²SCAN gap changes by +30 meV when squeezed and by −31 meV when stretched, so dE/d ln V is −1.53 eV and dE/dP is 8.9 meV per GPa.", "The least direct gap changes by +13 meV when squeezed and by −11 meV when stretched, so its dE/d ln V is −0.60 eV and its dE/dP is 3.5 meV per GPa.", "A slope of under 1 eV in the volume is within the method's error, so even its sign is unsure.", "The remaining notes are on the crystal's structure and ground state.", "Another structure of this formula, one from Alexandria in space group R-3, lies 50 meV per atom below the crystal."]}, "run_times": {"this_property": ["r²SCAN relaxation in a fixed cell, 6 runs (20 atoms, 192 k-points): from 17 s (2 steps) to 42 s (5 steps) on 16 vCPUs, summing to 2.7 min.", "r²SCAN single point with band energies, 3 runs (20 atoms, 48 k-points, bands at 48 k-points): 9 to 11 s each on 16 vCPUs (AMD EPYC), summing to 31 s.", "Together these used 51 vCPU-minutes."]}}